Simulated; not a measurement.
{"formula": "Cu2(PO4)(OH)", "space_group": "P2_1/c", "property": "refractive index and optical absorption", "method": {"name": "r²SCAN by independent particles, moved to HSE06's gap, without excitons, local fields, phonons or spin–orbit coupling", "program": "dft", "known_error": "We have no test on magnets, and in our tests on 54 other crystals with direct gaps over 1.2 eV, it missed the refractive index measured below the gap by 3% on average."}, "notes": ["The onsets share the error of HSE06's gap. In our tests on nine magnetic oxides of copper, HSE06's gap was always wider than the measured one, by 1.4 eV on average.", "The remaining notes are on the crystal's structure and ground state.", "r²SCAN can choose the wrong magnetic order, or give one to a crystal that really has none."], "caution": "Some of these results are doubtful; see the notes after them.", "values": {"refractive_index_at_long_wavelengths": 1.78, "electronic_permittivity": 3.18, "refractive_index_at_589_nm": 1.83, "refractive_index_at_589_nm_by_polarisation": {"along b": 1.77, "at 12° from a": 1.83, "at 25° from c": 1.89}, "birefringence_at_long_wavelengths": 0.106, "birefringence_at_589_nm": 0.126, "abbe_number": 20, "onset_of_direct_absorption_at_1_per_μm_eV": 3.88, "onset_above_band_gap_eV": 0.05, "onset_of_direct_absorption_at_10_per_μm_eV": 3.96, "direct_absorption_at_589_nm_per_μm": 0, "efficiency_of_an_ideal_solar_cell_0.5_μm_thick_by_direct_absorption_percent": 0.1}, "structure": {"cell": {"a": 5.872, "b": 8.4, "c": 9.971, "beta": 126.35}, "sites": [["Cu", "4e", 0.1567, 0.1247, 0.1382], ["Cu", "4e", 0.2511, 0.0014, 0.5011], ["H", "4e", 0.4357, 0.2097, 0.4225], ["P", "4e", 0.2244, 0.7491, 0.2321], ["O", "4e", 0.0575, 0.6148, 0.6022], ["O", "4e", 0.1309, 0.5896, 0.1315], ["O", "4e", 0.1537, 0.7521, 0.8563], ["O", "4e", 0.3753, 0.103, 0.3761], ["O", "4e", 0.4573, 0.2261, 0.6775]], "relaxed_in": "r²SCAN", "starting_structure": "a measured one from the Crystallography Open Database"}, "ground_state": {"method": "r²SCAN", "program": "dft", "energy_above_hull_meV_per_atom": 3, "magnetic_order": "antiferromagnetic"}, "notes_on_the_results": {"notes": ["Every transition is moved up by 2.66 eV, which makes the least direct gap 3.83 eV, as in HSE06. That is also its band gap.", "The transition across r²SCAN's least direct gap is forbidden or nearly so: its Kane energy 2|p|²/m is under 0.01 eV. No transition at that point up to 3.0 eV higher has a mean Kane energy of 1 eV.", "Some polarisation reaches 1 per μm at 3.87 eV, and at 3.96 eV all of them do, a spread of 0.09 eV. The first polarisation lies at 9° from c and the last perpendicular to the bc plane, 84° apart.", "Up to 11 eV, the mean ε₂, smoothed by 0.1 eV, has 5 peaks, of which the lowest in energy and the most prominent are 2.6 at 4.2 eV, 2.1 at 5.0 eV, 1.3 at 6.0 eV and 1.3 at 7.0 eV.", "The shift exceeds the gap that it corrects, so the strength of the absorption near the edge is uncertain. Where that absorption is strong, the index is uncertain too, even at long wavelengths. In a magnet one shift for all transitions is crude, and those within an ion's own shell, which colour many such crystals, are missing. Local fields, which are strong in a molecule or a molecular ion, would lower the index most along its bonds, and can halve the birefringence.", "The remaining notes are on the crystal's structure and ground state.", "Without a U, the gap in r²SCAN of a compound with moments on an open d shell can be several times too narrow."]}, "run_times": {"this_property": ["HSE06 single point with band energies (72 atoms, 6 k-points, bands at 6 k-points, spin-polarised): 2.2 min on 32 vCPUs (AMD EPYC).", "r²SCAN single point with independent-particle optics (72 atoms, 60 k-points, 30-point k-mesh for the optics, 480 bands, k·p interpolation between the k-points, spin-polarised): 4.3 min on 16 vCPUs (AMD EPYC).", "r²SCAN single point with independent-particle optics (72 atoms, 60 k-points, 1 k-point for the optics, 87 empty bands, spin-polarised): 4.0 min on 16 vCPUs (AMD EPYC).", "Together these used 3.4 vCPU-hours."]}}